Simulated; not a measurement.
{"formula": "Cs2SrV4O12", "space_group": "P4/mmm", "property": "electric field gradients and quadrupole couplings", "method": {"name": "r²SCAN", "program": "dft", "known_error": "In our tests on 74 crystals, 83 quadrupole couplings of various elements lay typically 10% from the measured ones, and within 25% four times in five, though small ones can be far off."}, "notes": ["The gradients are for atoms at rest. Vzz is the tensor's principal value of largest size. A coupling is the size of eQVzz/h, for the isotope's tabulated quadrupole moment Q (Stone, IAEA, INDC(NDS)-0833, 2021). A site's number counts its element's sites in the structure's order.", "The remaining notes are on the crystal's structure and ground state.", "In a chromate or an alkali metal's vanadate, the gap in r²SCAN can be too wide, as four were by 15 to 23% in our tests."], "caution": "Some of these results are doubtful; see the notes after them.", "structure": {"cell": {"a": 7.922, "c": 5.612}, "sites": [["Cs", "2e", 0, 0.5, 0.5], ["Sr", "1b", 0, 0, 0.5], ["V", "4j", 0.2773, 0.2773, 0], ["O", "4n", 0.2371, 0.5, 0], ["O", "8r", 0.1938, 0.1938, 0.2402]], "relaxed_in": "r²SCAN", "starting_structure": "a measured one from the Crystallography Open Database"}, "values": {"sites": {"Cs": {"Vzz_1e21_V_per_m2": -4.3, "asymmetry": 0.7, "isotope": "133Cs", "quadrupole_coupling_size_MHz": 0.356, "highest_NQR_line_MHz": 0.072}, "Sr": {"Vzz_1e21_V_per_m2": -0.57, "asymmetry": 0.0, "isotope": "87Sr", "quadrupole_coupling_size_MHz": 4.2, "highest_NQR_line_MHz": 0.7}, "V": {"Vzz_1e21_V_per_m2": -4.47, "asymmetry": 0.36, "Vzz_axis": "along c", "isotope": "51V", "quadrupole_coupling_size_MHz": 5.62, "highest_NQR_line_MHz": 1.19}, "O1": {"Vzz_1e21_V_per_m2": 4.45, "asymmetry": 0.86, "isotope": "17O", "quadrupole_coupling_size_MHz": 2.75, "highest_NQR_line_MHz": 0.745}, "O2": {"Vzz_1e21_V_per_m2": -3.03, "asymmetry": 0.29, "isotope": "17O", "quadrupole_coupling_size_MHz": 1.87, "highest_NQR_line_MHz": 0.553}}}, "ground_state": {"method": "r²SCAN", "program": "dft", "energy_above_hull_meV_per_atom": 0, "magnetic_order": "none"}, "notes_on_the_results": {"notes": ["By Löwdin's projections, V's d orbitals hold 3.28 electrons, and dxy + dx²−y² − (dxz + dyz)/2 − dz² is −0.22, with z along the axis of Vzz. These counts move charge from anions to cations, so they compare only between sites with like neighbours, and to about 0.03 electron. A positive imbalance makes Vzz more positive, but uneven p orbitals, which aren't counted, often outweigh it.", "Where the asymmetry is near 1, Vzz's sign and axis say little."]}, "run_times": {"this_property": ["r²SCAN single point with electric field gradients (19 atoms, 175 k-points): 20 s on 4 vCPUs (AMD EPYC).", "r²SCAN single point (19 atoms, 175 k-points): 29 s on 4 vCPUs (AMD EPYC).", "Together these used 3.3 vCPU-minutes."]}}